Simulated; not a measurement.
{"formula": "Cs3Rb2KAs2", "space_group": "P3m1", "property": "electric field gradients and quadrupole couplings", "method": {"name": "r²SCAN+rVV10", "program": "dft", "known_error": "In our tests on 74 crystals, 83 quadrupole couplings of various elements lay typically 10% from the measured ones, and within 25% four times in five, though small ones can be far off."}, "notes": ["The gradients are for atoms at rest. Vzz is the tensor's principal value of largest size. A coupling is the size of eQVzz/h, for the isotope's tabulated quadrupole moment Q (Stone, IAEA, INDC(NDS)-0833, 2021). A site's number counts its element's sites in the structure's order."], "caution": "The crystal's structure or ground state is in some doubt; see the notes after the results.", "values": {"sites": {"Cs1": {"Vzz_1e21_V_per_m2": -6.1, "asymmetry": 0.0, "isotope": "133Cs", "quadrupole_coupling_size_MHz": 0.506, "highest_NQR_line_MHz": 0.108}, "Cs2": {"Vzz_1e21_V_per_m2": -6.93, "asymmetry": 0.0, "isotope": "133Cs", "quadrupole_coupling_size_MHz": 0.575, "highest_NQR_line_MHz": 0.123}, "Cs3": {"Vzz_1e21_V_per_m2": -5.01, "asymmetry": 0.0, "isotope": "133Cs", "quadrupole_coupling_size_MHz": 0.415, "highest_NQR_line_MHz": 0.089}, "Rb1": {"Vzz_1e21_V_per_m2": 9.77, "asymmetry": 0.0, "isotope": "87Rb", "quadrupole_coupling_size_MHz": 31.5, "highest_NQR_line_MHz": 15.8}, "Rb2": {"Vzz_1e21_V_per_m2": 9.93, "asymmetry": 0.0, "isotope": "87Rb", "quadrupole_coupling_size_MHz": 32.1, "highest_NQR_line_MHz": 16.0}, "K": {"Vzz_1e21_V_per_m2": -1.7, "asymmetry": 0.0, "isotope": "39K", "quadrupole_coupling_size_MHz": 2.48, "highest_NQR_line_MHz": 1.24}, "As1": {"Vzz_1e21_V_per_m2": -1.56, "asymmetry": 0.0, "Vzz_axis": "along c (towards a neighbouring Cs)", "isotope": "75As", "quadrupole_coupling_size_MHz": 11.7, "highest_NQR_line_MHz": 5.86}, "As2": {"Vzz_1e21_V_per_m2": 3.53, "asymmetry": 0.0, "Vzz_axis": "along c (along its bonds to Cs and K)", "isotope": "75As", "quadrupole_coupling_size_MHz": 26.5, "highest_NQR_line_MHz": 13.3}}}, "structure": {"cell": {"a": 6.042, "c": 11.003}, "sites": [["Cs", "1a", 0, 0, 0], ["Cs", "1a", 0, 0, 0.3354], ["Cs", "1b", "1/3", "2/3", 0.5059], ["Rb", "1c", "2/3", "1/3", 0.1562], ["Rb", "1c", "2/3", "1/3", 0.6765], ["K", "1b", "1/3", "2/3", 0.8433], ["As", "1a", 0, 0, 0.6739], ["As", "1b", "1/3", "2/3", 0.1603]], "relaxed_in": "r²SCAN+rVV10", "starting_structure": "a calculated one from the Open Quantum Materials Database"}, "ground_state": {"method": "r²SCAN+rVV10", "program": "dft", "energy_above_hull_meV_per_atom": 21, "magnetic_order": "none"}, "notes_on_the_results": {"notes": ["By Löwdin's projections, As1's p orbital along the axis of Vzz holds 1.40 electrons, and the two across it 1.45 each on average; As2's p orbital along the axis of Vzz holds 1.39 electrons, and the two across it 1.42 each on average. These counts move charge from anions to cations, so they compare only between sites with like neighbours, and to about 0.03 electron. In our tests an imbalance of under 0.2 electron followed the gradient poorly.", "The remaining notes are on the crystal's structure and ground state.", "In r²SCAN+rVV10, a gap as narrow as this crystal's is often half the real one, or less."]}, "run_times": {"this_property": ["r²SCAN+rVV10 single point with electric field gradients (8 atoms, 144 k-points): 30 s on 4 vCPUs (Intel Xeon).", "r²SCAN+rVV10 single point (8 atoms, 144 k-points): 42 s on 4 vCPUs (Intel Xeon).", "Together these used 4.8 vCPU-minutes."]}}